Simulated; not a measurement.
{"formula": "YAgSe2", "space_group": "Cm", "property": "refractive index and optical absorption", "method": {"name": "r²SCAN by independent particles, moved to HSE06's gap, without excitons, local fields, phonons or spin–orbit coupling", "program": "dft", "known_error": "In our tests on 54 crystals with direct gaps over 1.2 eV, it missed the refractive index measured below the gap by 3% on average, while Abbe numbers were about a quarter too high, and absorption near the edge was often only half the measured."}, "notes": ["The onsets share the error of HSE06's gap. In our tests on 80 compounds of Cu or Ag, HSE06 missed the measured gap by 0.35 eV on average, and was usually too narrow.", "The remaining notes are on the crystal's structure and ground state.", "r²SCAN puts Cu's and Ag's filled d levels too high, so such a compound's gap is typically 0.6 to 1.1 eV too narrow, and can close."], "caution": "The crystal's structure or ground state is in some doubt; see the notes after the results.", "values": {"refractive_index_at_long_wavelengths": 2.75, "electronic_permittivity": 7.57, "refractive_index_at_589_nm": 3.06, "refractive_index_at_589_nm_by_polarisation": {"nearly perpendicular to the bc plane": 2.94, "at 6° from c": 3.1, "along b": 3.13}, "birefringence_at_long_wavelengths": 0.144, "birefringence_at_589_nm": 0.193, "abbe_number": null, "onset_of_direct_absorption_at_1_per_μm_eV": 2.51, "onset_above_band_gap_eV": 1.01, "onset_of_direct_absorption_at_10_per_μm_eV": 3.01, "direct_absorption_at_589_nm_per_μm": 0, "efficiency_of_an_ideal_solar_cell_0.5_μm_thick_by_direct_absorption_percent": 6.5}, "structure": {"cell": {"a": 13.427, "b": 5.606, "c": 5.725, "beta": 114.36}, "sites": [["Ag", "2a", 0, 0, 0], ["Ag", "2a", 0.2253, 0, 0.8988], ["Y", "2a", 0.4512, 0, 0.5572], ["Y", "2a", 0.6977, 0, 0.2916], ["Se", "2a", 0.2153, 0, 0.3665], ["Se", "2a", 0.4627, 0, 0.0632], ["Se", "2a", 0.6837, 0, 0.7867], ["Se", "2a", 0.9305, 0, 0.4892]], "relaxed_in": "r²SCAN", "starting_structure": "a calculated one from the Materials Project"}, "ground_state": {"method": "r²SCAN", "program": "dft", "energy_above_hull_meV_per_atom": 35, "magnetic_order": "none"}, "notes_on_the_results": {"notes": ["Every transition is moved up by 0.44 eV, which makes the least direct gap 2.38 eV, as in HSE06. The band gap in HSE06 is 1.50 eV, and without phonons nothing is absorbed between the two.", "The transition across r²SCAN's least direct gap, at Γ, is allowed: its Kane energy 2|p|²/m is 2.71 eV, as a mean over polarisations.", "Some polarisation reaches 1 per μm at 2.40 eV, and at 2.84 eV all of them do, a spread of 0.44 eV. The first polarisation lies at 9° from a and the last along b, 90° apart.", "Up to 9 eV, the mean ε₂, smoothed by 0.1 eV, has peaks of 12 at 3.8 eV and 8.7 at 6.3 eV.", "The mean index rises by 0.3348 from 656 to 486 nm, for an Abbe number of 6.2, which doesn't count, since the crystal absorbs at or near those wavelengths.", "Sunlight (AM1.5G) offers 28.9 mA/cm² above the band gap of 1.50 eV, of which a film 500 nm thick on a mirror, with no reflection at its front, absorbs 6.1 by direct transitions. With only the radiative loss of a perfect absorber with that gap, a film's efficiency would be 6.5%. With so indirect a gap a real film also absorbs with a phonon's help, as silicon does, and could be far more efficient.", "The remaining notes are on the crystal's structure and ground state.", "The crystal's relaxation moved far from the starting structure.", "The crystal's relaxation began in space group P1 with 8 atoms in the primitive cell, and ended within 0.03 Å of the higher symmetry of space group Cm.", "The crystal lies 35 meV per atom above another structure of this formula, one built by analogy with a form of YAgTe₂, in space group P-42_1m.", "Another structure of this formula, one from the Materials Project in space group P2_12_12_1, lies 25 meV per atom below the crystal."]}, "run_times": {"this_property": ["HSE06 single point with band energies (8 atoms, 100 k-points, bands at 3 k-points): 40 s on 16 vCPUs (AMD EPYC).", "r²SCAN single point with independent-particle optics (8 atoms, 96 k-points, 48-point k-mesh for the optics, 109 bands, k·p interpolation between the k-points): 73 s on 4 vCPUs (Intel Xeon).", "r²SCAN single point with independent-particle optics (8 atoms, 96 k-points, 1 k-point for the optics, 25 empty bands): 37 s on 4 vCPUs (Intel Xeon).", "Together these used 18 vCPU-minutes."]}}